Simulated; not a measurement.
{"formula": "Ba2Ag2SeS2", "space_group": "C2/m", "property": "dielectric response", "method": {"name": "r²SCAN perturbation theory for the field, and r²SCAN+rVV10 finite displacements for the vibrations, at 0 K", "program": "dft", "known_error": "In our tests against measurements, in r²SCAN, electronic permittivities over 5, in transition metals' compounds, were typically 16% too high (12 crystals), and static ones under 20 in those compounds were 13% off (10, mostly measured at room temperature)."}, "notes": ["In our tests on crystals that have gaps under 1.5 eV and no Pb or Bi, the electronic permittivity was up to 40% off.", "The indices and the reflectance, at normal incidence, hold well below the gap and above the vibrations, and the polarisability is by Clausius and Mossotti's relation. A single permittivity is a mean over directions, and the single index and the reflectance follow from the mean electronic permittivity. The principal indices are listed lowest first, and the birefringence is their spread.", "Tensors have x along a and y in the plane of a and b, and a Born tensor is that of the atom at its site's listed position, with a row for each direction of the field.", "The listed frequencies are harmonic, at Γ and transverse, with each degenerate set given once. Stability away from Γ wasn't calculated.", "The remaining notes are on the crystal's structure and ground state.", "r²SCAN+rVV10 puts Cu's and Ag's filled d levels too high, so such a compound's gap is typically 0.6 to 1.1 eV too narrow, and can close."], "structure": {"cell": {"a": 14.774, "b": 4.441, "c": 6.268, "beta": 107.67}, "sites": [["Ag", "4i", 0.0912, 0, 0.6856], ["Ba", "4i", 0.3402, 0, 0.8073], ["Se", "2a", 0, 0, 0], ["S", "4i", 0.3249, 0, 0.3039]], "relaxed_in": "r²SCAN+rVV10", "starting_structure": "a calculated one from the Alexandria database"}, "values": {"static_permittivity": 11.8, "electronic_permittivity": 6.14, "ionic_permittivity": 5.68, "refractive_index": 2.48, "principal_refractive_indices": [2.38, 2.521, 2.528], "birefringence": 0.147, "reflectance_below_the_gap": 0.18, "electronic_polarisability_Å3_per_formula_unit": 29.5, "static_permittivity_tensor": [[12.8, 0, -0.6], [0, 11.3, 0], [-0.6, 0, 11.3]], "electronic_permittivity_tensor": [[6.06, 0, -0.34], [0, 6.39, 0], [-0.34, 0, 5.97]], "born_charges_e": [{"site": "Ag", "mean": 1.06, "tensor": [[0.99, 0, -0.41], [0, 1.36, 0], [-0.38, 0, 0.82]]}, {"site": "Ba", "mean": 2.67, "tensor": [[2.74, 0, 0.26], [0, 2.51, 0], [0.14, 0, 2.75]]}, {"site": "Se", "mean": -2.4, "tensor": [[-2.64, 0, 0], [0, -2.22, 0], [0.05, 0, -2.32]]}, {"site": "S", "mean": -2.53, "tensor": [[-2.41, 0, 0.15], [0, -2.76, 0], [0.22, 0, -2.41]]}], "infrared_active_frequencies_cm-1": [60, 63, 76, 125, 136, 144, 175, 208, 234], "permittivity_that_each_adds": [0.01, 0.18, 0.2, 0.69, 0.7, 2.04, 0.47, 0.63, 0.77], "other_optical_frequencies_cm-1": [53, 64, 78, 84, 86, 118, 176, 213, 240], "highest_polar_longitudinal_frequency_cm-1": 277}, "ground_state": {"method": "r²SCAN+rVV10", "program": "dft", "energy_above_hull_meV_per_atom": 53, "magnetic_order": "none"}, "notes_on_the_results": {"notes": ["Of the 5.68 that the ions add to the mean permittivity, 2.04 comes from the vibration at 144 cm⁻¹ (kinetic energy 40% Se, 33% S and 23% Ba), 0.77 from that at 234 cm⁻¹ (85% S and 14% Ag) and 0.70 from that at 136 cm⁻¹ (75% Se and 25% Ba). The lowest vibration that adds 0.1 or more is at 63 cm⁻¹ (52% Ag, 31% Ba and 12% Se), and adds 0.18. The polar vibrations' mean frequency, weighted by what each adds and taken over inverse squares, is 137 cm⁻¹.", "The lowest optical vibration's kinetic energy is 86% Ag and 13% S, and the highest one's 87% S and 12% Ag.", "The structure's symmetry forbids piezoelectricity."]}, "run_times": {"this_property": ["r²SCAN+rVV10 finite-difference Γ-point phonons with their ground state (7 atoms, 80 k-points): 37 s on 16 vCPUs (AMD EPYC).", "r²SCAN DFPT permittivity and Born charges with their ground state (7 atoms, 80 k-points, further k-points of its own for the field's response): 32 s on 16 vCPUs (AMD EPYC).", "Together these used 18 vCPU-minutes."]}}